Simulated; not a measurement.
{"formula": "InP", "space_group": "F-43m", "property": "point defect", "of": {"defect": "Er on In's site"}, "method": {"name": "r²SCAN+rVV10 supercell at one k-point, searched from several starting structures in PBEsol, corrected for its size, and set against HSE06's band edges, with the energies of the states that are stable or nearly so from a larger supercell of 128 atoms, with the 4f electrons of Er held in the core, as many as Er³⁺ has", "program": "VASP 6.6.1, with our DFT code for the band edges and the permittivity, and pydefect 0.10.1 for the correction", "known_error": "This sort of defect wasn't checked systematically, but donors' levels deeper than 0.1 eV were 0.4 eV from measured ones on average, and anion vacancies' 0.6 eV; any level at which the 4f shell of Er gains or loses an electron is missing, and so is any charge that needs one; formation energies were 0.5 eV off for Schottky and Frenkel pairs, nearly all in halides, and a like calculation of neutral oxygen vacancies was 0.8 eV off; those tests had no larger supercell."}, "notes": ["Charges from +2 to −2 were calculated, in a supercell of 54 atoms whose images lie 12.5 Å apart. There, at one mean-value k-point, away from Γ, VASP relaxed 17 defect structures with PBEsol, and then, with r²SCAN+rVV10, the best at each charge that the defect held. A relaxation stops, often at its first step in the second functional, once it is predicted to gain under 4 meV more in the first or 8 meV in the second, and that gain is counted. One that runs out of steps may have up to 50 meV left. The size correction (after Kumagai and Oba) uses a static permittivity of 12.5.", "The 4f electrons of Er are held in the core, so any band edge, level or trapping that they would bring is left out.", "An electron that might trap itself beside it wasn't sought. Only the nearest neighbours are listed, so longer bonds may be left out."], "caution": "Some of these results are doubtful; see the notes after them.", "values": {"host_band_gap_eV": 1.42, "stable_charges": [0], "transition_levels": [], "formation_energy_with_fermi_level_at_valence_band_top_eV": {"0": 1.65}, "formation_energy_with_fermi_level_in_mid_gap_eV": 1.65, "growth_for_these_energies": {"favours_the_defect": "most", "chemical_potentials_from_elements_at_0_K_eV": {"Er": -3.07, "In": 0.0}, "in_equilibrium_with": ["solid ErP from the Materials Project"]}}, "structure": {"cell": {"a": 5.886}, "sites": [["In", "4a", 0, 0, 0], ["P", "4c", 0.25, 0.25, 0.25]], "relaxed_in": "r²SCAN+rVV10", "starting_structure": "a measured one from the Crystallography Open Database"}, "ground_state": {"method": "r²SCAN+rVV10", "program": "our DFT code", "energy_above_hull_meV_per_atom": 0, "magnetic_order": "none"}, "notes_on_the_results": {"notes": ["Aligned by the mean electrostatic potential, HSE06's valence-band top lies 0.23 eV below r²SCAN+rVV10's, and its conduction-band bottom 0.12 eV above r²SCAN+rVV10's, whose gap is 1.06 eV with the supercell's settings. Unless it is said below, a deep level stays put while those edges move, so its depth changes by that edge's shift.", "With r²SCAN+rVV10, VASP also relaxed the states that are stable or nearly so in a larger supercell, of 128 atoms whose images lie 16.6 Å apart, and corrected them likewise. That changed their energies by 0.00 eV at 0. The results include those changes, while the structures and any other state's energy are the first cell's. Counting from the valence-band top, the first cell alone gave no level in the gap.", "The defect is neutral at every Fermi level, with no level in the gap.", "At a charge of 0, it has 4 P at 2.65 Å, where In had 4 P at 2.55 Å.", "With the Fermi level at the valence-band top, the formation energy is 3.10 eV at a charge of +2. By these runs that charge is never stable, and in a larger cell the defect may not keep it.", "The functionals r²SCAN+rVV10, HSE06 and DD-RSH-CAM agree that this defect stays neutral, with no donor or acceptor level. These results aren't independent: each hybrid starts from r²SCAN+rVV10's structures and spins and tries no other charge, and r²SCAN+rVV10 takes HSE06's band edges.", "Across a series of dopants on In's site in this crystal, r²SCAN+rVV10, HSE06 and DD-RSH-CAM mostly agree on the trend of the levels that all three give as values. Among 12 dopants, 31 pairs of those levels have the same charges and lie at least 5% of the gap apart in some functional, and all three put 28 of these pairs in the same order. That leaves out any level that one of them doesn't settle, on which they may agree less. On whether a dopant can turn positive, negative, both or neither anywhere in the gap, they agree for 19 of the 21 whose stable charges all three give.", "The remaining notes are on the crystal's structure and ground state.", "At its size, the gap in r²SCAN+rVV10 is typically 20 to 40% too narrow, by our tests, and can be under half the real one."]}, "run_times": {"this_property": ["Our DFT code, r²SCAN single point, 2 runs (2 atoms): 2 s (6×6×6 k-mesh) and 3 s (9×9×9 k-mesh) on 4 vCPUs (Intel Xeon).", "Our DFT code, r²SCAN single point with band energies, 3 runs (2 atoms): from 4 s (7×7×7 k-mesh, bands at 4 k-points) to 7 s (6×6×6 k-mesh, bands at 45 k-points) on 4 vCPUs, summing to 17 s.", "Our DFT code, HSE06 single point with band energies (2 atoms, 7×7×7 k-mesh, bands at 2 k-points): 11 s on 16 vCPUs (AMD EPYC).", "Our DFT code, r²SCAN DFPT Γ-point phonons, permittivity and Born charges with their ground state (2 atoms, 432 k-points, 2,000-point k-mesh for the density and further k-points of its own for the field's response): 14 s on 4 vCPUs (AMD EPYC).", "pydefect, finite-size charge corrections, 14 runs: 1 to 3 s each on 4 vCPUs (AMD EPYC), summing to 27 s.", "Its runs, timed or not, include those on the perfect crystal, and any on an element, but not those behind its hull of competing phases."]}}